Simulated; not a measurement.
{"formula": "Sc2Co3Pt", "space_group": "R-3m", "property": "relaxed structure and formation energy", "method": {"name": "r²SCAN", "program": "dft", "known_error": "On magnetic metals in our tests, it missed measured formation enthalpies by 0.08 eV per atom and volumes by 2% on average. Its competing phases and elements may have used any of our builds. Put on one zero, their energies agreed within 0.13 meV per atom in nine of ten, but about one magnetic run in fifty ended in another state."}, "notes": ["A learned potential took the relaxation's first steps, and DFT finished it. No distortion of lower symmetry was looked for, except any that an order of spins or orbitals brings, so the crystal may be unstable against one.", "The values with spin–orbit coupling rest on a further run, with no atom moved and the spins started along c. All the others leave it out.", "The hull is built from a list of measured and predicted phases of these elements, in the same method. Most of those were relaxed by a learned potential and then loosely by DFT, which in a few left the potential's cell as it was.", "In our tests the cohesive energies of 22 transition metals missed by 0.4 eV per atom on average, and a compound carries its elements' errors in proportion.", "The states at the Fermi level are averaged over about 0.1 eV.", "The formation energy is relative to hcp Sc (ferromagnetic in r²SCAN, unlike the real metal; the moments lower that metal by about 40 meV per Sc atom), ferromagnetic fcc Co (lower in r²SCAN than its usual form) and fcc Pt.", "Our list of phases has no other structure of this formula, so none was compared.", "r²SCAN puts the magnetic metals Cr, Fe and Co too low in energy beside many of their compounds, so one that has been made can seem unstable, most of all where that element is among its competing phases. In our tests, the formation energies of CoSb, Co₂P, Zr₂Co, HfCo₂, FeGe, FeSi and Cr₃Si lay about 0.1 to 0.2 eV per atom above measured ones, but those of Pt's alloys with Cr or Fe (CrPt₃, FePt, FePt₃ and Fe₃Pt) lay about as far below.", "r²SCAN can give a metal moments that are too large, or that the real one lacks, and can choose the wrong order."], "values": {"formation_energy_eV_per_atom": -0.57, "energy_above_hull_meV_per_atom": 8, "cohesive_energy_eV_per_atom": 5.22, "band_gap_eV": 0.0, "states_at_fermi_level_per_eV_per_atom": 0.45, "unenhanced_sommerfeld_coefficient_mJ_per_K2_per_mol_of_atoms": 1.06, "density_g_per_cm3": 8.69, "volume_Å3_per_atom": 14.71, "magnetic_order": "ferromagnetic", "kind_of_order_is_decided_in_this_method": true, "net_moment_μB_per_formula_unit": 3.32, "formation_energy_with_spin_orbit_eV_per_atom": -0.568, "band_gap_with_spin_orbit_eV": 0.0, "states_at_fermi_level_with_spin_orbit_per_eV_per_atom": 0.46, "dimensions_of_bonding": 3, "is_polar": false, "nearest_neighbours_Å": {"Co–Co": 2.4, "Co–Pt": 2.61, "Sc–Co": 2.84}, "neighbours": {"Sc": "9 Co (6 at 2.84 and 3 at 3.21 Å), 3 Pt at 2.86 Å and 4 Sc (1 at 3.03 and 3 at 3.10 Å)", "Co": "4 Co at 2.40 Å, 2 Pt at 2.61 Å and 6 Sc (4 at 2.84 and 2 at 3.21 Å) [icosahedron]", "Pt": "6 Co at 2.61 Å and 6 Sc at 2.86 Å [icosahedron]"}, "lowest_mixture_of_other_formulas": [{"formula": "ScCo2", "space_group": "Fd-3m", "share_of_atoms": 0.5, "formation_energy_eV_per_atom": -0.275, "structure_is_from": "the Materials Project"}, {"formula": "ScPt", "space_group": "Cmcm", "share_of_atoms": 0.333, "formation_energy_eV_per_atom": -1.32, "structure_is_from": "OQMD"}, {"formula": "Co", "share_of_atoms": 0.167}], "energy_above_that_mixture_meV_per_atom": 8}, "structure": {"cell": {"a": 4.805, "c": 13.248}, "sites": [["Sc", "6c", 0, 0, 0.3855], ["Co", "9d", 0.5, 0, 0.5], ["Pt", "3a", 0, 0, 0]], "relaxed_in": "r²SCAN", "before_relaxation": {"source": "a calculated one from the Alexandria database", "space_group": "R-3m", "cell": {"a": 4.859, "c": 12.949}, "sites": [["Sc", "6c", 0, 0, 0.3816], ["Co", "9d", 0.5, 0, 0.5], ["Pt", "3a", 0, 0, 0]]}}, "notes_on_the_results": {"notes": ["The ScPt in the mixture lies 15 meV per atom below a measured form, which is in space group Pm-3m (COD 1523662)."]}, "run_times": {"relaxation_and_ground_state": ["The learned potential PET-OMat, first guess at the structure, which DFT may not use (6 atoms): 10 s on 4 vCPUs (AMD EPYC).", "r²SCAN single point, 2 runs (6 atoms, spin-polarised): 12 s (100 k-points) and 25 s (448 k-points, light settings) on 4 vCPUs (AMD EPYC).", "r²SCAN relaxation, 5 runs (spin-polarised): from 10 s (6 atoms, 448 k-points, 6 steps) to 34 s (12 atoms, 210 k-points, 7 steps) on 16 vCPUs (AMD EPYC), summing to 1.9 min.", "r²SCAN single point, 7 runs: from 6 s (6 atoms, 448 k-points, light settings) to 44 s (6 atoms, 448 k-points, spin-polarised, light settings) on 4 vCPUs (AMD EPYC), summing to 2.3 min.", "r²SCAN single point, 9 runs (spin-polarised): from 16 s (12 atoms, 500 k-points) to 35 s (24 atoms, 300 k-points) on 16 vCPUs, summing to 3.2 min.", "r²SCAN single point with band energies (6 atoms, 1,200 k-points, bands at 288 k-points, spin-polarised): 16 s on 16 vCPUs (AMD EPYC).", "r²SCAN single point with density of states (6 atoms, 6×6×6 k-mesh, 12×12×12 k-mesh for the density of states, spin-polarised): 15 s on 4 vCPUs (AMD EPYC).", "r²SCAN+SOC single point with density of states (6 atoms, 6×6×6 k-mesh, 12×12×12 k-mesh for the density of states): 19 s on 16 vCPUs (AMD EPYC).", "Together these used 1.8 vCPU-hours."]}}